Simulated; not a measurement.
{"formula": "Y5BiTe4", "space_group": "I4/mmm", "property": "relaxed structure and formation energy", "method": {"name": "r²SCAN+rVV10", "program": "our DFT code"}, "notes": ["The values with spin–orbit coupling rest on a further run, with no atom moved. All the others leave it out. In our tests on six compounds, our DFT code and VASP differed by 0.01 eV per atom on average in the coupling's effect on the formation energy.", "The hull is built from a list of measured and predicted phases of these elements, in the same method. Most of those were relaxed by a learned potential and then loosely by DFT, which in a few left the potential's cell as it was.", "In our tests the cohesive energies of 22 transition metals missed by 0.4 eV per atom on average, and a compound carries its elements' errors in proportion.", "Without spin–orbit coupling, which lowers free atoms of Tl, Pb, Bi and Po, the cohesive energy is too high.", "The states at the Fermi level are averaged over about 0.1 eV.", "A label such as Y1 counts that element's sites, in the structure's order.", "The formation energy is relative to hcp Y (ferromagnetic in r²SCAN+rVV10, unlike the real metal; the moments lower that metal by about 40 meV per Y atom), rhombohedral Bi and trigonal Te."], "structure": {"cell": {"a": 4.363, "c": 30.853}, "sites": [["Y", "2a", 0, 0, 0], ["Y", "4e", 0, 0, 0.2015], ["Y", "4e", 0, 0, 0.3999], ["Bi", "2b", 0, 0, 0.5], ["Te", "4e", 0, 0, 0.101], ["Te", "4e", 0, 0, 0.3005]], "relaxed_in": "r²SCAN+rVV10", "before_relaxation": {"source": "a calculated one from the Alexandria database", "space_group": "I4/mmm", "cell": {"a": 4.392, "c": 30.99}, "sites": [["Y", "2a", 0, 0, 0], ["Y", "4e", 0, 0, 0.2008], ["Y", "4e", 0, 0, 0.3994], ["Bi", "2b", 0, 0, 0.5], ["Te", "4e", 0, 0, 0.1006], ["Te", "4e", 0, 0, 0.3]]}}, "values": {"formation_energy_eV_per_atom": -1.472, "energy_above_hull_meV_per_atom": 24, "cohesive_energy_eV_per_atom": 4.9, "band_gap_eV": 0.0, "states_at_fermi_level_per_eV_per_atom": 0.54, "unenhanced_sommerfeld_coefficient_mJ_per_K2_per_mol_of_atoms": 1.28, "density_g_per_cm3": 6.58, "volume_Å3_per_atom": 29.37, "magnetic_order": "none", "formation_energy_with_spin_orbit_eV_per_atom": -1.459, "band_gap_with_spin_orbit_eV": 0.0, "states_at_fermi_level_with_spin_orbit_per_eV_per_atom": 0.54, "dimensions_of_bonding": 3, "is_polar": false, "nearest_neighbours_Å": {"Y–Te": 3.05, "Y–Bi": 3.09}, "neighbours": {"Y1": "4 Bi at 3.09 Å and 2 Te at 3.12 Å", "Y2": "6 Te (1 at 3.05, 4 at 3.09 and 1 at 3.10 Å) [YTe₆ octahedron]", "Y3": "5 Te (1 at 3.07 and 4 at 3.09 Å) and 1 Bi at 3.09 Å", "Bi": "6 Y at 3.09 Å [octahedron]", "Te1": "6 Y (4 at 3.09, 1 at 3.10 and 1 at 3.12 Å)", "Te2": "6 Y (1 at 3.05, 1 at 3.07 and 4 at 3.09 Å)"}, "lowest_mixture_of_other_formulas": [{"formula": "YTe", "space_group": "P6_3/mmc", "share_of_atoms": 0.733, "formation_energy_eV_per_atom": -1.578, "structure_is_by_analogy": true}, {"formula": "Y4Bi3Te", "space_group": "I4/mmm", "share_of_atoms": 0.267, "formation_energy_eV_per_atom": -1.272, "structure_is_from": "Alexandria"}], "energy_above_that_mixture_meV_per_atom": 24}, "notes_on_the_results": {"notes": ["DFT reaches this structure both by itself and after a learned potential has taken the relaxation's first steps. No distortion of lower symmetry was looked for, except any that an order of spins or orbitals brings, so the crystal may be unstable against one.", "Through its 2 Te, Y1 shares corners with 10 Y (Y–Te–Y 90 to 180°). Through its 6 Te, Y2 shares edges with 12 Y, and corners with 6 Y (Y–Te–Y 178 to 180°). Through its 5 Te, Y3 shares edges with 8 Y, and corners with 9 Y (Y–Te–Y 90 to 180°). That count leaves out Bi.", "The YTe in the mixture lies 35 meV per atom below a measured form, which is in space group Fm-3m (COD 9008769).", "Another structure of this formula, one from Alexandria in space group Immm, lies 1 meV per atom below the crystal, which counts as a tie, and has nearly the same volume.", "No lower state came from starting with parallel or opposed spins."], "on_the_method": {"known_error": "On compounds with a large volume per atom in our tests, it missed measured formation enthalpies by 0.06 eV per atom and volumes by 1.7% on average. Its competing phases and elements may have used any of our builds. Put on one zero, their energies agreed within 0.13 meV per atom in nine of ten, but about one magnetic run in fifty ended in another state."}}, "run_times": {"relaxation_and_ground_state": ["The learned potential PET-MAD, first guess at the structure, which DFT may not use (10 atoms): 15 s on 4 vCPUs (AMD EPYC).", "Our DFT code, r²SCAN+rVV10 single point, 10 runs (10 atoms): from 10 s (49 k-points, spin-polarised) to 23 s (128 k-points, spin-polarised, light settings) on 4 vCPUs, summing to 2.7 min.", "Our DFT code, r²SCAN+rVV10 single point, 2 runs (20 atoms, 64 k-points, spin-polarised, light settings): 14 to 43 s each on 16 vCPUs.", "Our DFT code, r²SCAN+rVV10 relaxation (10 atoms, 144 k-points, 5 steps): 8 s on 16 vCPUs (Intel Xeon).", "Our DFT code, r²SCAN+rVV10 relaxation (10 atoms, 49 k-points, 4 steps): 11 s on 4 vCPUs (AMD EPYC).", "Our DFT code, r²SCAN+rVV10 single point with band energies (10 atoms, 243 k-points, bands at 91 k-points): 12 s on 16 vCPUs (AMD EPYC).", "Our DFT code, r²SCAN+rVV10 single point with density of states (10 atoms, 81 k-points, 648-point k-mesh for the density of states): 9 s on 16 vCPUs (Intel Xeon).", "Our DFT code, r²SCAN+rVV10+SOC single point with density of states (10 atoms, 81 k-points, 648-point k-mesh for the density of states): 25 s on 16 vCPUs (Intel Xeon).", "Together these used 42 vCPU-minutes."]}}